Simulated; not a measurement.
{"formula": "CuInCr4Te8", "space_group": "F-43m", "property": "Bader charges", "method": {"name": "r²SCAN+rVV10, with Bader's analysis of the density", "program": "our DFT code", "known_error": "In our tests on over 100 crystals, our DFT code's and VASP's mean charges of an element differed by 0.01 e in the median, and by about 0.3 e at most, in perchlorates, where our DFT code's match a calculation with all the electrons."}, "notes": ["A Bader charge is not an oxidation state: in a salt it's usually smaller, and in an alloy it also counts how the atoms share the space.", "Our own script averages the atoms' charges, and gives any maximum of the density on a bond between two like atoms of a non-metal or metalloid to those atoms.", "Electrons between the atoms, as in an electride, count as an atom's unless the density has a maximum there.", "The values leave out spin–orbit coupling.", "The remaining notes are on the crystal's structure and ground state.", "r²SCAN+rVV10 can give a metal moments that are too large, or that the real one lacks, and can choose the wrong order."], "caution": "The crystal's structure or ground state is in some doubt; see the notes after the results.", "structure": {"cell": {"a": 11.435}, "sites": [["Cu", "4a", 0, 0, 0], ["In", "4c", 0.25, 0.25, 0.25], ["Cr", "16e", 0.6293, 0.6293, 0.6293], ["Te", "16e", 0.3892, 0.3892, 0.3892], ["Te", "16e", 0.8678, 0.8678, 0.8678]], "relaxed_in": "r²SCAN+rVV10", "starting_structure": "a calculated one, made by putting other elements into a structure from the Materials Project or the Crystallography Open Database and relaxing it with the learned potential PET-OMat"}, "values": {"mean_charges_e": {"Cu": 0.27, "In": 0.8, "Cr": 1.03, "Te": -0.65}, "mean_basin_volumes_Å3": {"Cu": 17.9, "In": 23.9, "Cr": 12.3, "Te": 35.3}}, "ground_state": {"method": "r²SCAN+rVV10", "program": "our DFT code", "energy_above_hull_meV_per_atom": 3, "magnetic_order": "ferromagnetic"}, "notes_on_the_results": {"notes": ["The remaining notes are on the crystal's structure and ground state.", "The ground state's bands, in r²SCAN+rVV10, touch or overlap only slightly, and that functional can close a real gap.", "Spin–orbit coupling takes the ground state's density of states at the Fermi level from 0.06 to 0.10 per eV per atom."]}, "run_times": {"this_property": ["Our DFT code, r²SCAN+rVV10 single point with Bader charges (14 atoms, 6×6×6 k-mesh, spin-polarised): 50 s on 16 vCPUs (AMD EPYC)."]}}